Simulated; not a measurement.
{"formula": "CsCoPuSe3", "space_group": "Cmcm", "property": "electric field gradients and quadrupole couplings", "method": {"name": "r²SCAN+rVV10", "program": "dft", "known_error": "In our tests on 74 crystals, none a known magnet or with a U, 83 quadrupole couplings lay typically 10% from the measured ones, but small ones can be far off, and in four salts with nearly degenerate d orbitals Fe's Mössbauer splittings were mostly 1.6 to 3 times too large."}, "notes": ["The gradients are for atoms at rest. Vzz is the tensor's principal value of largest size. A coupling is the size of eQVzz/h, for the isotope's tabulated quadrupole moment Q (Stone, IAEA, INDC(NDS)-0833, 2021). A site's number counts its element's sites in the structure's order.", "Spin–orbit coupling is left out, which can move the gradients at and beside Pu. In our tests it moved some heavy elements' by next to nothing, and Bi's in Bi₂Se₃ by over half.", "The gradients are those of the magnetic state, whose order, uneven filling of the orbitals or slight distortion can give a site a gradient or an asymmetry that the structure's symmetry forbids. Where it makes a site's atoms differ, the largest is given. An NQR line leaves out the hyperfine field of that order, which would split it.", "The remaining notes are on the crystal's structure and ground state.", "A partly filled 5f shell has several states in r²SCAN, and a calculation can end in one that is up to 0.1 eV per atom above the lowest, with another gap and another ranking of the magnetic orders.", "r²SCAN puts the filled 5f levels of plutonium too high and the empty ones too low, which can close a gap.", "Without a U, r²SCAN+rVV10 can turn an insulating sulfide or selenide with moments into a metal, as r²SCAN did GaV₄S₈ in our tests, though most such metals had no gap in HSE06 either.", "r²SCAN+rVV10 can give a metal moments that are too large, or that the real one lacks, and can choose the wrong order."], "caution": "Some of these results are doubtful; see the notes after them.", "values": {"sites": {"Cs": {"Vzz_1e21_V_per_m2": 5.28, "asymmetry": 0.83, "isotope": "133Cs", "quadrupole_coupling_size_MHz": 0.438, "highest_NQR_line_MHz": 0.087}, "Co": {"Vzz_1e21_V_per_m2": -1.52, "asymmetry": 0.78, "Vzz_axis": "along c", "isotope": "59Co", "quadrupole_coupling_size_MHz": 15.5, "highest_NQR_line_MHz": 3.1}, "Pu": {"Vzz_1e21_V_per_m2": null}, "Se1": {"Vzz_1e21_V_per_m2": 9.75, "asymmetry": 0.57}, "Se2": {"Vzz_1e21_V_per_m2": 9.84, "asymmetry": 0.37}}}, "structure": {"cell": {"a": 4.166, "b": 15.722, "c": 10.888}, "sites": [["Cs", "4c", 0, 0.2613, 0.25], ["Co", "4c", 0, 0.5357, 0.25], ["Pu", "4a", 0, 0, 0], ["Se", "4c", 0, 0.9463, 0.25], ["Se", "8f", 0, 0.3814, 0.564]], "relaxed_in": "r²SCAN+rVV10", "starting_structure": "a calculated one from the Alexandria database"}, "ground_state": {"method": "r²SCAN+rVV10", "program": "dft", "energy_above_hull_meV_per_atom": 0, "magnetic_order": "antiferromagnetic", "kind_of_order_is_decided_in_this_method": false}, "notes_on_the_results": {"notes": ["In 10²¹ V/m², Vzz comes out as +17.6 (asymmetry 0.93) at Pu. That isn't given as a value, since the f shell may be partly filled, and this calculation can't be relied on for which of its orbitals are filled.", "By Löwdin's projections, Co's d orbitals hold 7.53 electrons, and dxy + dx²−y² − (dxz + dyz)/2 − dz² is +0.04, with z along the axis of Vzz. These counts move charge from anions to cations, so they compare only between sites with like neighbours, and to about 0.03 electron. A positive imbalance makes Vzz more positive, but uneven p orbitals, which aren't counted, often outweigh it.", "At Cs, Se1 and Se2, a coarser mesh of k-points may change the gradient by up to a quarter, or by 0.04 × 10²¹ V/m² where it is small.", "Where the asymmetry is near 1, Vzz's sign and axis say little.", "The remaining notes are on the crystal's structure and ground state.", "The ground state's moments on plutonium are the spins alone, without the orbital moments that spin–orbit coupling brings. The real moments on plutonium, and their order, may be quite different, or they may vanish.", "The magnetic order is undecided, since the lowest states are too close to rank with confidence.", "Spin–orbit coupling takes the ground state's density of states at the Fermi level from 0.13 to 0.27 per eV per atom."]}, "run_times": {"this_property": ["r²SCAN+rVV10 single point with electric field gradients, with its SCF unconverged, 2 runs (24 atoms, spin-polarised): 6.3 min (144 k-points) and 11 min (264 k-points) on 16 vCPUs (AMD EPYC).", "r²SCAN+rVV10 single point with electric field gradients, 2 runs (24 atoms, spin-polarised): 9.0 min (144 k-points) and 10 min (264 k-points) on 32 vCPUs (AMD EPYC).", "r²SCAN+rVV10 single point, with its SCF unconverged (24 atoms, 144 k-points, spin-polarised): 8.7 min on 16 vCPUs (AMD EPYC).", "r²SCAN+rVV10 single point (24 atoms, 144 k-points, spin-polarised): 23 min on 32 vCPUs (Intel Xeon).", "Together these used 30 vCPU-hours."]}}